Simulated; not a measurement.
{"formula": "CrNiRh6", "space_group": "P4/mmm", "property": "optical response and colour of a metal", "method": {"name": "r²SCAN", "program": "dft", "known_error": "In our tests on 21 metals, its reflectance near 633 nm missed the measured one by 4 percentage points in the median, but by 19 to 28 in copper, TiN and AuAl₂, and in an earlier test by 38 in VN."}, "notes": ["The spectrum is that of independent particles, without local fields or spin–orbit coupling. The free electrons' damping isn't calculated, but taken as 0.1 eV. The transitions between bands are smeared by 0.1 eV, and their lifetimes, which would smooth peaks and dips, are left out.", "A reflectance is a flat surface's at normal incidence, and the colour is that of its mirror reflection in daylight. They and ε are means over polarisations. The film is free-standing and has that mean ε, and the sunlight is AM1.5G. The sphere is far smaller than the wavelength, and a value for a range is a mean over photon energy.", "These are the figures of the magnetic order that is given, and can change much with that order. The plasma energy and colour can be far off if the moments are false.", "The lowest plasmon is taken as the first energy at which ε₁ rises through zero with an ε₂ under 2, or under 5 if that zero is sharp. The strongest peak of energy loss can lie far higher. Over 8 eV ε₁ often grazes zero, so the plasmon can be many eV wide, and another zero could have counted. Its energy hasn't been tested against measurement.", "The remaining notes are on the crystal's structure and ground state.", "r²SCAN puts the magnetic metals Cr, Fe and Co too low in energy beside many of their compounds, so one that has been made can seem unstable, most of all where that element is among its competing phases.", "r²SCAN can give a metal moments that are too large, or that the real one lacks, and can choose the wrong order."], "structure": {"cell": {"a": 3.762, "c": 7.529}, "sites": [["Cr", "1a", 0, 0, 0], ["Ni", "1b", 0, 0, 0.5], ["Rh", "1c", 0.5, 0.5, 0], ["Rh", "1d", 0.5, 0.5, 0.5], ["Rh", "4i", 0, 0.5, 0.2511]], "relaxed_in": "r²SCAN", "starting_structure": "a calculated one from the Alexandria database"}, "values": {"unscreened_plasma_energy_of_free_electrons_eV": 6.72, "least_unscreened_plasma_energy_over_polarisations_eV": 6.59, "polarisation_of_plasmon_and_onset": "none, as they are those of the mean ε", "lowest_plasmon_eV": 9.09, "interband_onset_eV": null, "reflectance_percent": {"450 nm": 72, "550 nm": 74, "633 nm": 77, "650 nm": 77}, "permittivity_at_633_nm": {"ε1": -27, "ε2": 34}, "interband_ε2": {"0.5 eV": 152, "0.75 eV": 83, "1 eV": 69, "1.25 eV": 54, "1.5 eV": 47, "2 eV": 31, "3 eV": 17, "5 eV": 4.8}, "plasmonic_quality_−ε1/ε2_at_633_nm": 0.79, "colour_CIELAB": {"L*": 89, "a*": 1, "b*": 2, "C*": 3}, "sunlight_absorbed_by_an_opaque_piece_percent": 22, "daylight_through_a_10_nm_film_percent": 12, "width_of_hyperbolic_range_eV": 0.0, "absorption_of_a_small_sphere_in_water_um2_per_um3": {"400 to 700 nm": 8.1, "700 to 1350 nm": 2.0}, "mean_interband_ε2_from_800_to_2500_nm": 73}, "ground_state": {"method": "r²SCAN", "program": "dft", "energy_above_hull_meV_per_atom": 9, "magnetic_order": "ferrimagnetic"}, "notes_on_the_results": {"notes": ["The free electrons' plasma energy is 6.72 eV (6.8 across c and 6.6 along c). With the transitions between bands, the lowest plasmon lies at 9.09 eV, where the mean ε₁ rises through zero and ε₂, with the free electrons' part, is 1.5.", "The mean ε₂ of the transitions between bands is already over 1 at 0.3 eV, the lowest energy that is looked at, so no onset is given. A clear window, in which it stays under 1 just above the plasmon, is looked for only where the plasmon lies under 5 eV.", "The absorption of a small sphere of it in water has no strong, clear peak between 0.5 and 5 eV, but rises to 88 μm² per μm³ by 5 eV. The sphere's plasmon needs ε₁ near −3.5 and a small ε₂."]}, "run_times": {"this_property": ["r²SCAN single point with independent-particle optics (8 atoms, 800 k-points, 400-point k-mesh for the optics, 145 bands, k·p interpolation between the k-points, spin-polarised): 2.7 min on 4 vCPUs (AMD EPYC)."]}}